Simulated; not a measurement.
{"step": "cyclo[CCH(O)CHCH2CHCH]* → cyclo[CCH(O)CHCHCHCH]* + H*", "face": "Ir(211)", "about": "Part of a network of reactions for the thermal atomic layer deposition of Ir on itself. The slab was cut from the crystal at rev-vdW-DF2's lattice (a = 3.859 Å), and is 8.5 Å thick, with its lowest 50% of atoms held. It has (111) terraces three atoms wide, between (100) steps. In rev-vdW-DF2's tests of this slab with Cl, CO and an adatom, a finer k-mesh than the energies' moved an energy of adsorption by up to 0.008 eV (0.4%), a wider cell (where the site was the same) by 0.009 eV (0.5%), and more held layers by 0.02 eV (1.2%), where the percentages are of those energies' mean size.", "method": "Plane-wave PAW DFT in our DFT code. rev-vdW-DF2 made the structures and vibrations, from starts that learned potentials proposed, and r²SCAN+rVV10, optB88-vdW and RPBE are single points on those structures. optB88-vdW is close kin to rev-vdW-DF2, so their agreement shows little, and RPBE has no dispersion, so it binds large fragments too weakly. A star marks what is adsorbed. Each fragment is alone in its cell on a clean face, where a film that grows is crowded and rough. Energies are electronic, with no zero-point energy unless they say so. The slab is Ir72, with its lowest 36 atoms held, in a cell of 1.09 nm² by 25 Å, with a dipole correction. Its k-mesh is 2×2 shifted for structures and 3×3 shifted for energies, which are extrapolated from a Gaussian smearing of 0.2 eV. Each energy had a search for lower electronic states. rev-vdW-DF2's also tested for a magnet, and the other methods have spin only where it found one. Wavenumbers are with the slab held still, so by the reduced mass the stretch of a bond to one of its atoms is too low, by up to about half where that atom is much the lighter. Reactants and products are each at their lowest found, and apart, from runs that aren't among those timed here. Atoms count as bonded within 1.22 times the sum of their covalent radii plus 0.1 Å, and hollows of different stacking aren't told apart.", "search": "The learned potential PET-MAD began 18 scans and 40 guesses with the bonds half made, and refined the lowest, which it also tried at 24 other places. Another learned potential climbed from 32 copies of the lowest tops. DFT tried 4 of the lowest paths, and a lower one may exist. Moves between sites and conformers are taken to be faster than the step. One calculator jumped between all these structures, which is the likely cause of any warning on its trajectory's energy.", "known_errors": ["Against 15 barriers of small molecules on Ru, Rh, Ir and NiAl, derived from measurements (three are those of functionals that match molecular beams, one of them RPBE), the mean absolute error was 0.41 eV (46% of the mean size) in rev-vdW-DF2, 0.50 (55%) in r²SCAN+rVV10, 0.35 (39%) in optB88-vdW and 0.16 (18%) in RPBE. On average rev-vdW-DF2 put the 7 from the gas 0.56 eV (77%) too low, the 5 splittings on the surface 0.29 eV (31%) too low and the 3 recombinations 0.28 eV (22%) too high. In rev-vdW-DF2, 29 differences between them of over 0.2 eV (0.87 on average) were 58% off, and 86% had the right sign. So rev-vdW-DF2 missed our pass mark (0.2 eV and 25%, with differences under 50% off and 85% right in sign). RPBE met it. Trends between faces are barely tested. No measured case had a halogen, a precursor or a large ligand, or was on Mo or a silicide.", "A random 162 steps were searched again on PET-MAD alone, about three times as hard and from another seed. In rev-vdW-DF2 its top was over 0.1 eV lower (about 14% of a typical barrier) in 24, and that much higher in 11. Only 10 of the lower ones were converged saddles that lead to the products, and those were at most 0.5 eV lower.", "As a test of the program alone, VASP made r²SCAN+rVV10 single points on the same structures for 1099 steps of smaller fragments without spin. Its barriers differed from our DFT code's by a mean 0.004 eV (0.6% of their mean size), and by at most 0.03."], "outcome": "The top is a saddle that was converged on DFT's forces, with a negative curvature along its mode. DFT relaxations from its two sides gave the structures before and after it. Those could stop at 0.05 eV/Å, so either may be a shelf and no true minimum.", "top_above_the_reactants_eV": {"rev-vdW-DF2": 0.6, "r²SCAN+rVV10": 0.6, "optB88-vdW": 0.67, "RPBE": 0.65, "range": "0.07 eV, 11% of their mean size (0.07 eV without RPBE)"}, "reaction_energy_eV": {"rev-vdW-DF2": -0.39, "r²SCAN+rVV10": -0.38, "optB88-vdW": -0.3, "RPBE": -0.48, "range": "0.18 eV, 46% of their mean size (0.09 eV without RPBE)", "signs": "agree"}, "rates": {"about": "By transition-state theory, at kT/h over the highest in free energy of the top and the two sides, with no tunnelling, diffusion or count of equivalent paths. Where two fragments meet, a constant is per site, and is to be multiplied by both coverages. The adsorbate's atoms vibrate harmonically on a rigid slab, with imaginary modes and those under 50 cm⁻¹ raised to that, which understates the entropy of what is loosely bound.", "°C": [200, 300, 400], "forward": {"rev-vdW-DF2_zero_point_change_to_the_top_eV": -0.16, "rev-vdW-DF2_prefactor_over_the_top_at_300_°C_per_s": "1.4e+13", "log10_rate_constant_per_s": {"rev-vdW-DF2": [8.3, 9.3, 9.9], "r²SCAN+rVV10": [8.4, 9.3, 9.9], "optB88-vdW": [7.6, 8.7, 9.4], "RPBE": [7.8, 8.8, 9.5], "range": [0.8, 0.6, 0.5], "range_without_RPBE": [0.8, 0.6, 0.5]}}, "backward": {"rev-vdW-DF2_zero_point_change_to_the_top_eV": 0.02, "rev-vdW-DF2_prefactor_over_the_top_at_300_°C_per_s": "1.2e+13", "log10_rate_constant_per_s": {"rev-vdW-DF2": [2.2, 4.2, 5.5], "r²SCAN+rVV10": [2.3, 4.2, 5.6], "optB88-vdW": [2.4, 4.3, 5.6], "RPBE": [0.8, 2.9, 4.5], "range": [1.6, 1.4, 1.1], "range_without_RPBE": [0.2, 0.1, 0.1]}}}, "in_rev-vdW-DF2": {"apart": {"cyclo[CCH(O)CHCH2CHCH]*": "O to 2 Ir; C to 2 Ir; C to 1 Ir (×3)", "H*": "H to 2 Ir", "cyclo[CCH(O)CHCHCHCH]*": "O to 1 Ir; C to 2 Ir; C to 1 Ir (×4)"}, "along_the_path": {"before": {"eV_against_the_top_on_the_structures_mesh": -0.62, "parting_C9–H10_Å": 1.11, "bonded": "O to 2 Ir; C to 2 Ir; C to 1 Ir (×3)"}, "top": {"eV_against_the_top_on_the_structures_mesh": 0.0, "parting_C9–H10_Å": 1.6, "bonded": "O to 2 Ir; C to 2 Ir; C to 1 Ir (×3); H to 1 Ir"}, "after": {"eV_against_the_top_on_the_structures_mesh": -0.96, "parting_C9–H10_Å": 3.25, "bonded": "O to 2 Ir; C to 2 Ir; C to 1 Ir (×4); H to 2 Ir"}}, "at_the_top": {"bonds_to_the_slab_Å": {"O1–Ir(s)": [2.12, 2.16], "C4–Ir(s)": [2.09, 2.11], "C5–Ir(s)": [2.3], "C7–Ir(s)": [2.18], "H10–Ir(s)": [1.66], "C12–Ir(s)": [2.11]}, "own_bonds_Å": {"O1–C2": 1.44, "C2–C4": 1.52, "C4–C5": 1.48, "C5–C7": 1.44, "C7–C9": 1.48, "C2–C12": 1.56, "C9–C12": 1.5}, "bader_charge_e": -0.72, "bader_charges_e": {"O1": -0.92, "C2": 0.49, "C4": -0.22, "C5": -0.07, "C7": -0.07, "C9": -0.03, "C12": -0.1}, "work_function_eV": {"clean": 5.53, "with_it": 4.64}, "d_band_centre_of_the_bonded_atoms_when_clean_eV": -2.1, "largest_move_of_a_slab_atom_Å": 0.22, "wavenumbers_cm-1": "980i 174 193 239 311 324 357 368 454 483 500 524 536 588 655 780 825 866 899 913 941 963 1001 1020 1055 1077 1153 1176 1230 1265 1277 1322 1358 1952 2851 2930 2968 2971 3052", "structure_Å": "O1 0.00 0.00 0.78; C2 -0.58 1.17 1.37; H3 -0.80 0.89 2.43; C4 -1.87 1.62 0.70; C5 -2.26 3.00 1.09; H6 -3.33 3.19 1.22; C7 -1.36 3.99 1.61; H8 -1.79 4.80 2.19; C9 0.05 3.63 1.89; H10 1.05 4.85 1.73; H11 0.35 3.81 2.94; C12 0.48 2.30 1.33; H13 1.39 1.94 1.82; Ir(s) 0.44 0.15 -1.33; Ir(s) -1.10 -1.66 0.05; Ir(s) -1.69 1.85 -1.37; Ir(s) -3.19 0.13 0.01; Ir(s) -1.47 4.43 -0.52; Ir(s) 1.04 5.19 0.10; Ir(s) 0.84 2.72 -0.71"}}, "run_times": ["a search for a fragment's poses with the learned potential PET-MAD (85 atoms): 599 s on 16 vCPUs (AMD EPYC).", "a search for a step's saddles with the learned potential PET-MAD (85 atoms): 469 s on 16 vCPUs (AMD EPYC).", "rev-vdW-DF2 search for a saddle and its ends in our DFT code, with the learned potential PET-MAD choosing the steps, 2 runs (85 atoms): 1,380 to 1,731 s each on 16 vCPUs (Intel Xeon).", "rev-vdW-DF2 relaxation of a slab in our DFT code (72 atoms): 37 s on 16 vCPUs (AMD EPYC).", "rev-vdW-DF2 single point on a slab in our DFT code, with a search for lower electronic states, 3 runs (72 to 85 atoms): 23 to 1,366 s each on 16 vCPUs (AMD EPYC, Intel Xeon).", "r²SCAN+rVV10 single point on a slab in our DFT code, with a search for lower electronic states, 2 runs (72 to 85 atoms): 120 to 362 s each on 16 vCPUs (AMD EPYC, Intel Xeon).", "optB88-vdW single point on a slab in our DFT code, with a search for lower electronic states, 2 runs (72 to 85 atoms): 48 to 98 s each on 16 vCPUs (AMD EPYC, Intel Xeon).", "RPBE single point on a slab in our DFT code, with a search for lower electronic states, 2 runs (72 to 85 atoms): 37 to 82 s each on 16 vCPUs (AMD EPYC).", "searches for saddles and their ends with a learned potential, and not DFT (85 atoms): 15 s on one shared H100.", "rev-vdW-DF2 force constants of an adsorbate by finite differences in our DFT code, 3 runs (85 atoms): 393 to 1,272 s each on 16 vCPUs (AMD EPYC, Intel Xeon)."]}